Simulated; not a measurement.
{"film": "amorphous In–Zn oxide (In:Zn = 1:3)", "defect": "one added H", "method": "Plane-wave PAW DFT in VASP 6.6.1, with the potentials In_d, Ga_d_GW, Zn, O and H, at 450 eV, in a periodic amorphous cell of about 72 metal atoms, made self-consistent at the one k-point (¼, ¼, ¼). Each run begins with a rough one in PBEsol, which in a charged cell gives a BRMIX warning, as it starts from neutral atoms. Every run is a single point at a structure that r²SCAN relaxed in our DFT code, in a cell that a learned potential had quenched. A defect's structure is a minimum from a search about one site. It needn't be the lowest there, nor its charge the stable one. The cell has one defect for about 100 O, and a uniform background cancels any charge. Its O are matched to the perfect film's by the least movement, which also names any vacant site, and a distance from the defect is from the nearest of that site and its H. r²SCAN and LAK are meta-GGAs, and HSE06 is a screened hybrid. A quadrupole coupling, as NMR sees it, is C_Q = eQV_zz/h, where V_zz is the largest principal value in size of the electric field gradient at the nucleus, with the atoms at rest and no spin. η is that tensor's asymmetry, from 0 to 1, and near 1 the sign of C_Q means little. Q is 2.85783 for ²H, −25.58 for ¹⁷O, 772 for ¹¹⁵In, 107 for ⁷¹Ga and 122 for ⁶⁷Zn, in mb (Pyykkö, Mol. Phys. 116, 1328, 2018), the last good to 8%. The cores are frozen, so their polarisation is left out. The atoms described are any H, any hydroxyl's O, the nearest metal to any H on metal and, where electrons are trapped, the nearby metal or pair of metals whose spheres gain most s electrons in r²SCAN. Beside an H, those must also match the metals that hold the electrons in our DFT code. If that leaves no O or no metal, the most changed one is added, which is that within 4 Å whose 1s level the defect moves most, up or down. In, Ga and Zn count as bonded to O within 2.65, 2.35 and 2.5 Å, and to H within 2.45, 2.2 and 2.25, and H to O within 1.3.", "film's_making": "The film is modelled by 7 cubic, periodic and stoichiometric cells of 153 atoms, with no surface and no hydrogen of their own. A learned potential cooled each from a melt, at 30 K/ps from 1,900 to 700 K, at no pressure. Most compositions were cooled more slowly, but those like this one then tend to crystallise. 3 more of this film's cells were dropped for beginning to crystallise. r²SCAN relaxed the cells to zero pressure, though a cube keeps a shear stress of about 1 GPa, and aged them: it put a vacancy (neutral, and +2) or a proton at each O, or a hydride beside each metal atom, relaxed, undid that and relaxed again, and kept any form that was over 0.04 eV lower with no O–O or metal–metal bond. A wider search can still find lower ones. A sputtered or ALD film isn't made so, and its structure may differ.", "known_errors": "Against PySCF's r²SCAN with all electrons in 11 small molecules, the gradients at In, Ga and Zn were on average 10 to 12% too small with the usual potentials, and 2 to 4% with semicore ones, which free the next s and p shells. With either they were about 4% too small at O, and 3% too large at H. In four cells of amorphous InGaZnO₄, semicore potentials raised In's by 10%, Ga's by 9% and Zn's by 4%. No value here is corrected for that. In five defects' cells with the usual potentials, a cutoff of 600 eV or four k-points moved an element's in r²SCAN by under 1% on average. No larger cell was tried, and no second code has repeated a film.", "lab_check": "Against seven measured couplings of Zn, Ga and O in crystalline oxides and hydroxides, r²SCAN's median miss was 20%, which misses our bar of 15%, LAK's 20% and HSE06's 18%. r²SCAN's were 20 to 26% too small at three Ga, 43% at the one Zn, and up to 17% too large at three O. With semicore potentials, which we tried afterwards, its median miss was 18%. We found none at In or H, or in a film.", "series": "Quadrupole couplings: added H atoms in amorphous In–Zn oxide (In:Zn = 1:3)", "cell": {"name": "cell 6, site 104", "atoms_with_no_defect": "In18 Zn54 O81", "side_Å": 12.46, "film's_density_g/cm³": 6.03}, "charge": "−1", "hydrogen_is": "H on metal", "atoms_within_4_Å_of_the_defect_or_described_below,_by_their_numbers_in_this_cell,_xyz_in_Å": "H 153: 0.00 0.00 0.00; Zn 49: -1.43 -0.64 0.60; In 14: 1.31 0.53 1.20; Zn 71: 0.25 -1.96 -1.05; O 107: 1.45 -1.85 0.47; O 126: -2.24 0.68 -0.58; In 17: 0.62 1.23 -2.09; O 90: 2.18 1.18 -0.71; O 98: 0.00 -0.66 -2.50; O 110: -0.32 1.94 1.75; O 104: -1.61 -2.36 -0.33; Zn 36: -1.67 2.34 0.28; O 117: -1.41 -0.94 2.50; O 76: -0.47 2.84 -1.34; O 136: 0.99 -0.25 3.20; Zn 55: -1.86 -0.22 -2.82; O 86: 3.36 -0.10 1.67; In 1: 3.51 -1.47 0.04; In 11: -0.67 0.96 3.72; In 10: 0.10 -2.31 3.21; Zn 65: 0.77 3.59 1.52", "about_this_form": ["This form came from a search for H on metal, which usually isn't the lowest at this charge: in r²SCAN a hydroxyl beside a metal–metal bond is often lower."], "nuclei": [{"nucleus": "²H of atom 153", "is": "an H on metal", "neighbours_(and_how_many_O_each_metal_has)": "Zn at 1.68 Å (3 O), In at 1.86 Å (6 O), Zn at 2.24 Å (4 O); nearest O at 2.40 and 2.41 Å", "C_Q_MHz": {"r²SCAN": 0.05, "LAK": 0.051, "HSE06": 0.051}, "η": {"r²SCAN": 0.61, "LAK": 0.61, "HSE06": 0.62}}, {"nucleus": "¹⁷O of atom 107", "is": "the most changed O within 4 Å", "neighbours_(and_how_many_O_each_metal_has)": "Zn at 1.94 Å (4 O), Zn at 1.98 Å (4 O), In at 2.14 Å (5 O), In at 2.49 Å (6 O)", "from_the_defect_Å": 2.4, "in_the_perfect_film": "Zn at 1.95 Å (4 O), Zn at 2.14 Å (5 O), In at 2.24 Å (5 O), In at 2.27 Å (6 O)", "moved_from_there_Å": 0.31, "in_the_perfect_film_in_r²SCAN": {"C_Q_MHz": 2.59, "η": 0.67}, "C_Q_MHz": {"r²SCAN": -1.74, "LAK": -1.62, "HSE06": -1.83}, "η": {"r²SCAN": 0.73, "LAK": 0.73, "HSE06": 0.74}}, {"nucleus": "⁶⁷Zn of atom 49", "is": "the nearest metal to an H on metal", "neighbours": "O at 1.93, 1.94 and 1.96 Å; H at 1.68 Å; nearest metal Zn at 2.70 Å", "from_the_defect_Å": 1.68, "in_the_perfect_film": "O at 1.88, 1.88 and 1.92 Å; nearest metal Zn at 2.74 Å", "moved_from_there_Å": 0.2, "in_the_perfect_film_in_r²SCAN": {"C_Q_MHz": 55.0, "η": 0.25}, "C_Q_MHz": {"r²SCAN": 18.9, "LAK": 18.8, "HSE06": 19.0}, "η": {"r²SCAN": 0.91, "LAK": 0.93, "HSE06": 0.96}}], "other_atoms_within_4_Å": {"columns": "the atom (and its neighbours), its distance from the defect in Å, C_Q in MHz in the perfect film in r²SCAN, the same here in r²SCAN, LAK and HSE06, and η here in r²SCAN", "rows": ["In 14 (6 O and 1 H, was 6 O) 1.86 274 209 208 216 0.52", "Zn 71 (4 O and 1 H, was 4 O) 2.24 13.2 -13.2 -13.5 -13.8 0.63", "O 126 (InZn3, was InZn2) 2.41 2.87 1.89 1.81 1.95 0.55", "In 17 (4 O) 2.50 290 276 273 290 0.81", "O 90 (In2Zn) 2.57 3.91 -3.35 -3.18 -3.58 0.74", "O 98 (InZn2) 2.59 2.31 2.30 2.18 2.36 0.82", "O 110 (In2Zn2) 2.64 2.33 -2.43 -2.32 -2.57 0.76", "O 104 (Zn4) 2.88 -2.72 -2.60 -2.46 -2.73 0.79", "Zn 36 (4 O) 2.89 -17.2 -15.5 -15.8 -16.2 0.96", "O 117 (In3Zn) 3.02 3.03 2.86 2.75 2.90 0.82", "O 76 (InZn3) 3.18 3.27 3.30 3.20 3.43 0.47", "O 136 (In4) 3.36 2.22 2.06 1.92 2.20 0.51", "Zn 55 (5 O, was 4 O) 3.38 22.1 24.0 24.5 24.6 0.69", "O 86 (In3Zn) 3.76 2.34 2.17 2.13 2.24 0.26", "In 1 (5 O) 3.80 -220 249 245 261 0.52", "In 11 (6 O) 3.90 -228 -213 -212 -224 0.64", "In 10 (5 O) 3.95 119 176 174 186 0.82", "Zn 65 (4 O) 3.97 25.0 26.0 26.5 26.2 0.34"]}, "run_times": ["r²SCAN ground state, with core levels and field gradients, in VASP, 2 runs (153 to 154 atoms): 536 to 580 s each on 16 vCPUs (AMD EPYC, Intel Xeon).", "LAK ground state, with core levels and field gradients, in VASP (154 atoms): 455 s on 16 vCPUs (Intel Xeon).", "HSE06 ground state, with core levels and field gradients, in VASP (154 atoms): 2,830 s on 16 vCPUs (AMD EPYC)."]}